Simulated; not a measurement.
{"formula": "Y3Ga2Al3", "space_group": "Cmcm", "property": "magnetic ground state among collinear orders", "method": {"name": "r²SCAN", "program": "dft", "known_error": "On metals with no moment on V to Ni or in an f shell in our tests, it told rightly whether a magnet has a net moment or is an antiferromagnet in 4 of 7, gave moments to 7 of 18 that have no magnetic order, and made weak magnets' moments several times too large. Its competing phases and elements may have used any of our builds. Put on one zero, their energies agreed within 0.13 meV per atom in nine of ten, but about one magnetic run in fifty ended in another state."}, "notes": ["The moments are spins alone, and a site's is that within a sphere whose radius is about 0.4 of its atom's shortest bond.", "A label such as Y1 counts that element's sites, in the structure's order."], "caution": "Some of these results are doubtful; see the notes after them.", "structure": {"cell": {"a": 4.328, "b": 10.71, "c": 14.871}, "sites": [["Y", "4c", 0, 0.1411, 0.25], ["Y", "8f", 0, 0.421, 0.1115], ["Ga", "8f", 0, 0.2875, 0.6061], ["Al", "4c", 0, 0.8556, 0.25], ["Al", "8f", 0, 0.1187, 0.038]], "relaxed_in": "r²SCAN", "starting_structure": "a calculated one from the Alexandria database"}, "values": {"magnetic_order": "antiferromagnetic", "kind_of_order_is_decided_in_this_method": false, "net_moment_μB_per_formula_unit": 0.0, "site_moments_μB": {"Y1": [0.17, -0.17], "Y2": [0.12, -0.12, 0.06, -0.06]}, "list_of_orders": [{"order": "parallel spins", "energy_meV_per_magnetic_atom": 0}, {"order": "the ground state's order (spins opposed in half of the Y1–Y1 pairs at 8.03 Å)", "energy_meV_per_magnetic_atom": 0.8}, {"order": "spins opposed in all of the Y1–Y1 pairs at 8.03 Å", "energy_meV_per_magnetic_atom": 3.7}, {"order": "no moments", "energy_meV_per_magnetic_atom": 17.6}]}, "ground_state": {"method": "r²SCAN", "program": "dft", "energy_above_hull_meV_per_atom": 54}, "notes_on_the_results": {"notes": ["By their coarse meshes of k-points, the list's energies can be several meV off.", "The magnetic order is undecided, since the lowest states are too close to rank with confidence. One of them has a net moment of 1.1 μB per formula unit, and the values are for another. Spins are parallel out to 7.98 Å, and opposed in half of the Y1–Y1 pairs at 8.03 Å and in none of the Y1–Y2 pairs at 8.07 Å. DFT often gives a metal weak moments that the real one lacks, so this one's may not be real.", "This is the lowest state found from ten collinear starts. The list's distances and energies, per magnetic atom, are from rougher runs with fewer k-points, on the structure relaxed from parallel spins. With the full k-points, and relaxed only where that promised a gain, this state lies 1.7 meV per magnetic atom below parallel spins. Relaxing this order promised next to no gain, so its structure is the one to which the parallel start relaxed. The atoms that count as magnetic here are 2/3 of the Y."]}}